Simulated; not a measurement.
{"what": "One He atom of 25 eV hits bare W(100), along the normal, as an ion from a plasma would", "aimed_at": "point 27 of an evenly scattered sequence", "series": "Other records change one of the energy, the projectile, the angle, the aim and the surface.", "method": "Born–Oppenheimer dynamics on r²SCAN forces from plane-wave PAW DFT in VASP, at a cutoff of 400 eV, with the PAW files W_sv_GW and He_GW, one k-point off Γ, Gaussian smearing of 0.2 eV and no dipole correction. Our script moved the atoms by velocity Verlet, with a varying time step. The slab was relaxed in r²SCAN, to forces of 0.04 eV/Å, and starts at rest, with no thermal or zero-point motion. The He arrives as a neutral atom with 25 eV far from the surface, and stands for an ion that has been neutralised on its way in. The atoms at the slab's back are on weak springs, with friction and a mass of at least 16 daltons, so that they take up the shock as a deep solid would. Atoms over 3.6 Å to the side of the first contact have a weaker friction, which takes up what would have spread sideways, unless the projectile has touched them or they're off their sites. Spin-polarised states are tried as atoms come loose, but only for H and for those with two or more unpaired electrons when free, and not always for fast ones, which can be taken out from 1 Å beyond a bond's length. If a trial's state is lower, and the atom or group that gains the moment is loose, that gets the difference back as motion, having been pulled back by too high a state. Otherwise the difference is lost. Whatever comes clear of the slab is taken out of the cell, and its energy is corrected for the rest of its way by calculating it and the slab apart. The run ends 60 fs after the last atom had 1 eV or was on its way out, or at a limit of time or steps. It goes on for up to 510 fs after the hardest collision while a halogen, or a projectile heavier than He, is driven in and most of the energy is potential, since it may then rebound. If a bond has changed, an atom other than H is over 2 Å from its place, or the slab has gained or lost an atom, it's then relaxed with its back held, which is a sudden quench.", "surface": "The slab was cut from the bulk crystal, with 7 atomic layers. The lowest 2 are held at the bulk's places. The cell is narrower than the usual one, in which the electrons converged too slowly. That should matter little, since He of this energy hardly moves W. For this impact it was thickened by 1.6 Å of its crystal. The cell is W₆₄, over 80 Å², and 11.1 Å thick. Here only 8 atoms count as its back, and the rest are free. In r²SCAN its top layer relaxed into the c(2×2) zigzag, with its atoms 0.28 Å to either side of their ideal places.", "known_errors": "This is one trajectory, and no yield or mean. The first collision changes smoothly with the aim and the energy, but what leaves and what damage stays can change wholly with a shift of a few tenths of an Å, as a real surface's vibrations would bring. The surface is undamaged, where one under a plasma is soon disordered. The electrons stay in their ground state, so an ion's neutralisation energy and any heating of the electrons are left out. Along the part of its path that lies no more than 1 Å outside the slab, Lindhard and Scharff's formula puts the projectile's loss to them at 0.3 eV (1% of its energy), which is only a rough guide for so slow an atom. The usual cells' sizes and frictions were tested with the learned potential NEP89 and a ZBL repulsion, on 780 impacts of Ar at 25 to 75 eV on 13 surfaces, against cells of about 800 to 1,500 atoms, which for the amorphous ones were wider but no deeper. The projectile's fate was the same in 97%, and the energy that it kept differed by a mean 0.4% of the impact's. Where either cell lost an atom off its top, both lost as many in about 70%. The counts of broken bonds differed by 28% of their mean. In r²SCAN this method passed our check against measured scattering and trapping of noble gases on Pt and W, which doesn't test damage or sputtering. For Xe of 4 to 14 eV on Pt(111), the 89 of 96 trajectories that left at the measured angles lost a mean 47% of their energy, against 53% measured at 800 K (Rettner, Barker and Bethune, Phys. Rev. Lett. 67, 2183 (1991), read off a later replot). Their mean error was 11% of the loss, and 34% of its larger changes, of which 94% had the right sign. That met the mark that we had set beforehand. Of He atoms of 8, 15 and 25 eV on W(100), in a narrower cell of 64 atoms with the c(2×2) reconstruction, 0 of 32, 4 of 32, 9 of 32 weren't reflected, which a thin slab and a short run overstate, against 1%, 6%, 20% measured (van Gorkum and Kornelsen, Radiat. Eff. 52, 25 (1980)). That met the mark that we had set beforehand.", "depths": "Depths count down from the host's top, which is the highest atom of its own elements in the slab at rest, outside any loose molecule, and are negative above that. Bonds are judged by distance.", "first_atoms_near_the_line_of_flight_in_r²SCAN": [{"atom": "W", "depth_Å": 0.0, "off_the_line_by_Å": 0.53, "bonded_to": "9 W", "its_shortest_bond_Å": 2.49, "Bader_charge_e": -0.11}, {"atom": "W", "depth_Å": 1.5, "off_the_line_by_Å": 1.73, "bonded_to": "13 W", "its_shortest_bond_Å": 2.49, "Bader_charge_e": 0.07}, {"atom": "W", "depth_Å": 3.1, "off_the_line_by_Å": 0.6, "bonded_to": "14 W", "its_shortest_bond_Å": 2.71, "Bader_charge_e": 0.02}, {"atom": "W", "depth_Å": 4.66, "off_the_line_by_Å": 1.73, "bonded_to": "14 W", "its_shortest_bond_Å": 2.72, "Bader_charge_e": 0.03}], "outcome_in_r²SCAN": "The He is reflected, and keeps 23.79 eV (95.2% of its energy). Nothing else leaves within 93 fs. No bond is left broken or new.", "the_trajectory_in_r²SCAN": {"fs": 93, "steps": 93, "the_projectile's_greatest_depth_Å": -0.8, "its_closest_approaches_Å": {"W": 1.04}, "what_came_clear": [{"what": "He", "through": "the top", "clear_after_fs": 30, "kinetic_energy_far_away_eV": 23.79, "degrees_from_the_normal": 66, "turned_by_degrees": 114, "cost_of_the_rest_of_its_way_when_taken_out_eV": -0.03}], "greatest_kinetic_energy_of_one_of_the_slab's_atoms_eV": {"W": {"in_the_trajectory": 1.23, "from_a_head-on_collision_of_two_free_atoms": 2.09}}, "where_the_energy_is_at_the_end_eV": {"the_motion_of_all_that_left": 23.79, "the_motion_of_all_that_stayed": 0.47, "potential_energy": 0.78, "taken_up_by_friction": 0.02, "lost_in_changes_of_electronic_state": 0.0, "lost_by_the_total's_error": -0.07}, "some_steps": {"columns": ["fs", "the projectile's depth, Å", "its kinetic energy, eV", "its nearest atom, Å", "the slab's kinetic energy, eV", "the potential energy, eV"], "rows": [[0.4, -3.47, 24.97, "W 3.51", 0.0, 0.02], [2.2, -2.82, 24.91, "W 2.87", 0.0, 0.09], [4.1, -2.17, 24.76, "W 2.24", 0.0, 0.24], [6.0, -1.52, 23.63, "W 1.61", 0.0, 1.35], [8.5, -0.84, 5.86, "W 1.04", 0.27, 19.11], [11.1, -0.91, 20.9, "W 1.55", 1.2, 2.95], [13.1, -1.13, 22.17, "W 2.11", 1.23, 1.69], [17.1, -1.61, 23.04, "W 2.16", 1.22, 0.83], [20.9, -2.12, 23.61, "W 2.15", 1.16, 0.32], [24.8, -2.65, 23.67, "W 2.83", 1.08, 0.33], [28.6, -3.18, 23.75, "W 3.77", 0.98, 0.34], [69.1, null, null, null, 0.45, 0.82]]}}, "the_hardest_collision": {"about": "The step with the greatest force on the projectile, before anything had left. Its potential energy counts from the slab at rest and the projectile far away, and is a single point in each method on r²SCAN's structures. ", "fs": 8.5, "depth_Å": -0.84, "nearest_atom": "W", "distance_Å": 1.04, "r²SCAN_force_eV_per_Å": 87.8, "the_projectile's_kinetic_energy_eV": 5.86, "potential_energy_eV": {"r²SCAN": 19.11, "r²SCAN+rVV10": 19.08, "PBEsol": 18.65, "RPBE": 19.5}, "the_methods'_spread": "0.85 eV, which is 3% of the impact's energy", "potential_energy_in_tests_eV": {"r²SCAN with a cutoff of 600 eV": 18.89}}, "starting_structure": {"about": "36 atoms at and beneath the first contact, relaxed in r²SCAN. All places are in Cartesian Å, with x and y from the aim, and z from the host's top. The line of flight crosses x = y = 0 at z = 2.00.", "cell": [[0.0, 8.942, 0.0], [-8.942, -4.471, 0.0], [0.0, 0.0, 25.1]], "atoms": ["W -0.53 0.00 0.00", "W 1.68 -1.68 0.00", "W -2.79 -1.67 0.00", "W 1.68 2.79 0.00", "W 3.94 0.00 0.00", "W -2.79 2.80 0.00", "W -0.53 4.47 0.00", "W -5.00 0.00 0.00", "W 1.70 0.32 -1.50", "W -0.54 -1.99 -1.50", "W -0.54 2.48 -1.50", "W -2.78 0.32 -1.50", "W 3.93 -1.99 -1.50", "W 1.69 -4.15 -1.50", "W 3.94 2.48 -1.50", "W -2.78 -4.15 -1.50", "W -0.53 0.27 -3.10", "W 1.70 -1.94 -3.10", "W 1.70 2.53 -3.10", "W -2.77 -1.94 -3.10", "W -2.77 2.53 -3.10", "W 3.94 0.27 -3.10", "W -0.53 -4.20 -3.10", "W -5.00 0.27 -3.10", "W 1.70 0.29 -4.66", "W -0.53 -1.95 -4.66", "W -0.53 2.52 -4.66", "W -2.77 0.29 -4.66", "W 3.94 -1.95 -4.66", "W 1.70 -4.18 -4.66", "W 3.94 2.52 -4.66", "W -2.77 -4.18 -4.66", "W -0.53 0.29 -6.27", "W 1.71 -1.95 -6.27", "W 1.71 2.52 -6.27", "W -2.76 -1.95 -6.27"]}, "run_times": ["r²SCAN relaxation in VASP, 3 runs (64 atoms): 2,251 to 3,655 s each on 32 vCPUs (AMD EPYC).", "single points of a free atom or molecule in VASP, in several spin states (r²SCAN), 2 runs (1 atoms): 33 to 42 s each on 16 vCPUs (AMD EPYC).", "a leg of a r²SCAN trajectory in VASP (65 atoms): 7,495 s on 32 vCPUs (AMD EPYC).", "single points in VASP (r²SCAN, r²SCAN+rVV10, PBEsol, RPBE), 2 runs (64 to 65 atoms): 1,172 to 1,292 s each on 32 vCPUs (AMD EPYC, Intel Xeon).", "single points of a free atom or molecule in VASP, in several spin states (r²SCAN, r²SCAN+rVV10, PBEsol, RPBE) (1 atoms): 79 s on 16 vCPUs (AMD EPYC).", "r²SCAN single point in VASP, with Bader's charges by critic2 (64 atoms): 726 s on 32 vCPUs (Intel Xeon).", "single point in VASP (r²SCAN), 2 runs (64 to 65 atoms): 1,481 to 1,729 s each on 32 vCPUs (AMD EPYC, Intel Xeon)."]}